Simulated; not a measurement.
{"material": "amorphous La₀.₆Ta₀.₄O₁.₉ on 4H-SiC", "family": "amorphous insulators on GaN and silicon carbide", "design": {"channel": "4H-SiC", "host": "La", "guest": "Ta", "share": 0.4, "nitrogen": 0}, "what": "one cell of amorphous La₀.₆Ta₀.₄O₁.₉", "formula": "La19Ta13O61", "method": "Quenched from the melt with the learned potential PET-MAD, which also gave the vibrations, and relaxed with its cell in r²SCAN (our DFT code). The gap with vibrations is from one snapshot, so its difference from the gap at rest is noisy. A gap is at Γ. It passes over one filled level for every 20 anions, and up to as many empty ones that are spread over fewer than ten atoms. The optical permittivity is from r²SCAN in VASP.", "check_against_measurements": {"summary": "Barriers for holes were compared with 18 photoemission values from three groups, mostly of simple oxides on GaN. A change of insulator within one group's values was 0.63 eV off, against 1.03 eV for predicting no change, but among the metal oxides alone it was hardly better than predicting no change. Barriers for electrons failed the same check (1.6 eV off, no better than no change), and oxynitrides, the interface's own dipole and the other properties are unchecked.", "properties": {"barrier for holes": {"bar": "missed, with an error in a change of 0.63 eV, where 0.5 was allowed and predicting no change gives 1.03", "least_change_taken_as_resolved": "0.65 eV"}}, "failed": {"barrier for electrons": "an error in a change of 1.63 eV, against a bar of 0.50 and 1.60 for predicting no change"}}, "known_limit": "Against 12 measured cases on GaN and SiC, ten of this method's conduction edges were within about 0.8 eV, as often high as low. MgO's was about 3 eV too low, and that of an oxide of Al and Ti 1.5 eV too high. So a change in the barrier for electrons between insulators was no better than predicting none.", "caveats": ["By our own rule, a cell is partly crystallised if its cations' strongest Bragg peak is over half a perfect crystal's. Glassy ones have 0.15 to 0.4 of it, and some lie between.", "The hybrid's gaps of these glasses can miss those of real films by about 2 eV either way. Silica's is 9.9 eV against a measured 8.9 (Afanas'ev and Stesmans, 2000), and MgO's barriers on GaN are 2.3 eV for holes and 0.1 for electrons, against a measured 1.2 and 2.8 (Supardan and colleagues, 2019)."], "quench_ps": 13.8, "partly_crystallised": true, "density_g_cm3": 7.212, "optical_permittivity_zz": 4.21, "gap_ev": {"r2scan": 4.192, "hse06": 5.291, "dielectric_dependent_pbe0": 5.942, "dielectric_dependent_pbe0_with_vibrations": 5.931}, "cations": {"La": {"anions_around": 7.579, "median_bond_angstrom": 2.51}, "Ta": {"anions_around": 5.692, "median_bond_angstrom": 1.957}}, "largest_force_left_ev_angstrom": 0.07, "structure_from_learned_potential": {"lattice_angstrom": [[11.128, 0.0, 0.0], [0.0, 11.128, 0.0], [0.0, 0.0, 11.128]], "sites_fractional": [["O", 0.3263, 0.7465, 0.6338], ["O", 0.7096, 0.5557, 0.4177], ["O", 0.0411, 0.4134, 0.6033], ["La", 0.9366, 0.3391, 0.7759], ["O", 0.6023, 0.1812, 0.6565], ["La", 0.4567, 0.0904, 0.1862], ["Ta", 0.1797, 0.0225, 0.244], ["La", 0.4279, 0.1782, 0.5121], ["O", 0.4372, 0.9728, 0.5922], ["O", 0.5338, 0.4025, 0.528], ["O", 0.8725, 0.7325, 0.6257], ["O", 0.625, 0.053, 0.4565], ["O", 0.2271, 0.0482, 0.8138], ["La", 0.472, 0.0216, 0.8006], ["Ta", 0.7392, 0.643, 0.5652], ["O", 0.7437, 0.5154, 0.6677], ["O", 0.4486, 0.5541, 0.7347], ["O", 0.7475, 0.2853, 0.8579], ["O", 0.1012, 0.8309, 0.2737], ["La", 0.2662, 0.894, 0.4934], ["La", 0.4903, 0.5302, 0.0726], ["O", 0.6667, 0.0132, 0.9075], ["O", 0.3643, 0.3715, 0.0708], ["O", 0.0888, 0.9293, 0.6292], ["O", 0.2468, 0.583, 0.1935], ["O", 0.5961, 0.7204, 0.6105], ["O", 0.9911, 0.9301, 0.8723], ["Ta", 0.7536, 0.115, 0.6], ["O", 0.4784, 0.7478, 0.1082], ["O", 0.2181, 0.6842, 0.432], ["La", 0.7651, 0.0995, 0.2581], ["O", 0.0045, 0.6303, 0.149], ["O", 0.6589, 0.5161, 0.9231], ["O", 0.1199, 0.3475, 0.0826], ["O", 0.4745, 0.8063, 0.4166], ["Ta", 0.5839, 0.895, 0.5149], ["Ta", 0.3491, 0.8313, 0.0336], ["O", 0.8112, 0.7313, 0.9764], ["O", 0.0329, 0.1952, 0.9197], ["O", 0.0949, 0.0371, 0.3922], ["Ta", 0.342, 0.6717, 0.7884], ["O", 0.3544, 0.2627, 0.7028], ["O", 0.4805, 0.2774, 0.3265], ["O", 0.3448, 0.6173, 0.9565], ["Ta", 0.6788, 0.1728, 0.9638], ["La", 0.8827, 0.4781, 0.281], ["Ta", 0.2123, 0.3447, 0.6504], ["O", 0.4066, 0.8185, 0.8586], ["O", 0.3016, 0.9133, 0.1857], ["Ta", 0.1214, 0.648, 0.2884], ["La", 0.9371, 0.872, 0.4259], ["Ta", 0.9743, 0.247, 0.079], ["O", 0.0918, 0.4759, 0.3353], ["La", 0.2573, 0.2336, 0.9461], ["La", 0.4203, 0.6101, 0.5057], ["La", 0.804, 0.8694, 0.8031], ["O", 0.9367, 0.5325, 0.8854], ["O", 0.0829, 0.193, 0.673], ["La", 0.5822, 0.3796, 0.7475], ["O", 0.0557, 0.0469, 0.1318], ["La", 0.9861, 0.8486, 0.0786], ["Ta", 0.5902, 0.4011, 0.3706], ["O", 0.8275, 0.2655, 0.5954], ["Ta", 0.0712, 0.0347, 0.7586], ["La", 0.2584, 0.3686, 0.2547], ["La", 0.0114, 0.2278, 0.4659], ["La", 0.0825, 0.6155, 0.5967], ["O", 0.4997, 0.522, 0.2934], ["O", 0.3952, 0.9967, 0.9994], ["O", 0.7373, 0.5728, 0.1526], ["O", 0.8355, 0.1386, 0.0542], ["La", 0.1407, 0.5536, 0.9854], ["O", 0.8714, 0.0596, 0.7148], ["O", 0.1874, 0.7848, 0.0166], ["Ta", 0.8031, 0.5608, 0.9906], ["O", 0.3314, 0.0514, 0.3691], ["O", 0.6243, 0.2057, 0.1207], ["O", 0.97, 0.6587, 0.4022], ["O", 0.6108, 0.9654, 0.2176], ["La", 0.6575, 0.7747, 0.2348], ["O", 0.7236, 0.8136, 0.4418], ["O", 0.1693, 0.3828, 0.8172], ["O", 0.7345, 0.3251, 0.3318], ["O", 0.961, 0.2457, 0.2527], ["O", 0.2503, 0.1649, 0.1775], ["O", 0.2636, 0.4939, 0.5938], ["O", 0.6697, 0.9465, 0.6617], ["O", 0.1746, 0.6406, 0.7901], ["O", 0.8465, 0.891, 0.2363], ["O", 0.5198, 0.211, 0.9005], ["O", 0.2264, 0.2739, 0.4858], ["O", 0.8537, 0.0719, 0.461], ["O", 0.8789, 0.3905, 0.0641]]}, "structure_after_r2scan": {"lattice_angstrom": [[11.246, 0.008, -0.03], [0.008, 10.665, -0.02], [-0.03, -0.02, 11.455]], "sites_fractional": [["O", 0.3208, 0.7484, 0.6381], ["O", 0.7149, 0.5567, 0.4117], ["O", 0.048, 0.4173, 0.6111], ["La", 0.9435, 0.3348, 0.7788], ["O", 0.6069, 0.1872, 0.6541], ["La", 0.4559, 0.091, 0.1804], ["Ta", 0.1837, 0.0171, 0.2492], ["La", 0.4331, 0.1881, 0.5071], ["O", 0.4378, 0.9802, 0.5904], ["O", 0.5335, 0.41, 0.5184], ["O", 0.8734, 0.7359, 0.6184], ["O", 0.6267, 0.0591, 0.4608], ["O", 0.2198, 0.0347, 0.8081], ["La", 0.4721, 0.0335, 0.7952], ["Ta", 0.7417, 0.6442, 0.5578], ["O", 0.7475, 0.5164, 0.6632], ["O", 0.4536, 0.5547, 0.7452], ["O", 0.7578, 0.2821, 0.8606], ["O", 0.1047, 0.8368, 0.2696], ["La", 0.2636, 0.9027, 0.5009], ["La", 0.4919, 0.5272, 0.0641], ["O", 0.6635, 0.0089, 0.9044], ["O", 0.3566, 0.3725, 0.0658], ["O", 0.0854, 0.9074, 0.6262], ["O", 0.2458, 0.5872, 0.1971], ["O", 0.5954, 0.7164, 0.6037], ["O", 0.9865, 0.9174, 0.8667], ["Ta", 0.7566, 0.1161, 0.5985], ["O", 0.48, 0.752, 0.1004], ["O", 0.2146, 0.6882, 0.4341], ["La", 0.7608, 0.1032, 0.2606], ["O", 0.0069, 0.6315, 0.1529], ["O", 0.6617, 0.5158, 0.9243], ["O", 0.1143, 0.3441, 0.0851], ["O", 0.4724, 0.8067, 0.4207], ["Ta", 0.5821, 0.8962, 0.5176], ["Ta", 0.3456, 0.8311, 0.027], ["O", 0.8149, 0.733, 0.9775], ["O", 0.0289, 0.1865, 0.925], ["O", 0.0969, 0.0412, 0.3932], ["Ta", 0.3398, 0.6717, 0.7887], ["O", 0.3581, 0.2485, 0.7002], ["O", 0.4776, 0.283, 0.3203], ["O", 0.3423, 0.6282, 0.9585], ["Ta", 0.6823, 0.1722, 0.9645], ["La", 0.8828, 0.4751, 0.2737], ["Ta", 0.2159, 0.3375, 0.6583], ["O", 0.4024, 0.8253, 0.8545], ["O", 0.3053, 0.9114, 0.1792], ["Ta", 0.1199, 0.6474, 0.2908], ["La", 0.936, 0.8737, 0.4215], ["Ta", 0.9749, 0.2344, 0.0841], ["O", 0.0938, 0.4668, 0.3326], ["La", 0.2472, 0.2163, 0.9548], ["La", 0.4147, 0.61, 0.51], ["La", 0.7992, 0.8608, 0.8023], ["O", 0.9388, 0.5287, 0.8916], ["O", 0.0824, 0.1844, 0.6719], ["La", 0.5938, 0.3838, 0.7465], ["O", 0.0582, 0.0583, 0.1378], ["La", 0.9786, 0.8549, 0.0791], ["Ta", 0.5912, 0.4096, 0.3646], ["O", 0.8317, 0.2714, 0.6004], ["Ta", 0.067, 0.0192, 0.7525], ["La", 0.2618, 0.3692, 0.2496], ["La", 0.0138, 0.2385, 0.4676], ["La", 0.0868, 0.6286, 0.6047], ["O", 0.5077, 0.5366, 0.2846], ["O", 0.3862, 0.0084, 0.9937], ["O", 0.7367, 0.5743, 0.15], ["O", 0.8338, 0.1253, 0.0576], ["La", 0.1416, 0.5541, 0.9887], ["O", 0.8733, 0.0517, 0.7086], ["O", 0.182, 0.7914, 0.0164], ["Ta", 0.8052, 0.5551, 0.9942], ["O", 0.3265, 0.0511, 0.3628], ["O", 0.6242, 0.2098, 0.1157], ["O", 0.9723, 0.6558, 0.3994], ["O", 0.6064, 0.9663, 0.2304], ["La", 0.647, 0.7655, 0.2445], ["O", 0.7222, 0.8158, 0.4437], ["O", 0.1731, 0.3712, 0.8213], ["O", 0.7305, 0.3227, 0.3303], ["O", 0.954, 0.2476, 0.2546], ["O", 0.2528, 0.164, 0.1761], ["O", 0.2682, 0.4954, 0.61], ["O", 0.667, 0.9467, 0.6618], ["O", 0.1736, 0.6398, 0.7944], ["O", 0.8453, 0.8881, 0.2385], ["O", 0.5301, 0.2227, 0.8965], ["O", 0.2281, 0.2713, 0.4953], ["O", 0.8538, 0.0774, 0.4609], ["O", 0.8758, 0.387, 0.0688]]}, "run_times": ["r²SCAN and HSE06 on the channel's crystal in our DFT code (8 atoms): 8 s on 16 vCPUs (Intel Xeon).", "melt, quench and vibrations of the glass with PET-MAD, 6 runs (93 atoms): 707 to 1,874 s each on 4 vCPUs (AMD EPYC, Intel Xeon).", "r²SCAN relaxation of the glass in our DFT code, 6 runs (93 atoms): 169 to 746 s each on 16 vCPUs (AMD EPYC, Intel Xeon).", "levels of the glass in our DFT code, once with HSE06 and twice with dielectric-dependent PBE0, 6 runs (93 atoms): 213 to 417 s each on 16 vCPUs (AMD EPYC, Intel Xeon).", "melt and quench of the insulator on the channel with PET-MAD, 10 runs (267 atoms): 1,206 to 1,917 s each on 16 vCPUs (AMD EPYC).", "r²SCAN relaxation of the stack in our DFT code, 10 runs (363 atoms): 194 to 410 s each on 16 vCPUs (AMD EPYC, Intel Xeon)."]}